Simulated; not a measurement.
{"step": "RuCl2(CO)3* → RuCl(CO)3* + Cl*", "covered_by": "Cl*, 4 in the cell, or 3.9 a nm²", "face": "Ru(0001)", "about": "Part of a network of reactions for the thermal atomic layer deposition of Ru on itself. The slab was cut from the crystal at rev-vdW-DF2's lattice (a = 2.711, c = 4.276 Å), and is 6.4 Å thick, with its lowest 50% of atoms held. In rev-vdW-DF2's tests of this slab with Cl, CO and an adatom, a finer k-mesh than the energies' moved an energy of adsorption by up to 0.01 eV (0.5%), a wider cell (where the site was the same) by 0.01 eV (0.6%), and more held layers by 0.07 eV (3.3%), where the percentages are of those energies' mean size.", "method": "Plane-wave PAW DFT in our DFT code. rev-vdW-DF2 made the structures and vibrations, from starts that learned potentials proposed, and r²SCAN+rVV10, optB88-vdW and RPBE are single points on those structures. optB88-vdW is close kin to rev-vdW-DF2, so their agreement shows little. RPBE has no dispersion, so it binds large fragments too weakly, to the slab and to each other. A star marks what is adsorbed. Energies are electronic, with no zero-point energy unless they say so. PET-MAD ran with D3 dispersion. The slab is Ru64, with its lowest 32 atoms held, in a cell of 1.02 nm² by 25 Å, with a dipole correction. Its k-mesh is 2×2 shifted for structures and 3×3 shifted for energies, which are extrapolated from a Gaussian smearing of 0.2 eV. Each energy had a search for lower electronic states. rev-vdW-DF2's also tested for a magnet, and the other methods have spin only where it found one. In a bond or a structure the slab's atoms are marked (s) and the layer's (l), and z is from the slab's highest atom under the layer alone. Atoms count as bonded within 1.22 times the sum of their covalent radii plus 0.1 Å, and hollows of different stacking aren't told apart. Wavenumbers are with the slab held still, so by the reduced mass the stretch of a bond to one of its atoms is too low, by up to about half where that atom is much the lighter. The layer is held still too, so the stretch of a heavy atom's bond to one of its light atoms can be several times too low. The layer's copies are spectators, and whatever the equation names is added to them. Every structure has that same count, which stay whole on the slab but are arranged anew, and its energy is taken against the layer alone, as its own search arranged it, which needn't be the lowest way. What is added can squeeze the spectators into the rest of a small cell, which can cost more than on a wide face at this coverage. Only a metal atom that is added, bare or in a complex, may bond to spectators, and not if one of its ligands is their like. Any other bond to one counts as another species, and so as another step. Whether such a layer would form, or last at a process's temperature, isn't tested here. Each reactant and product is at its lowest found, in a cell of its own with the whole layer. But RuCl2(CO)3* was sought by landing the free molecule, so a lower form may lie behind a barrier. A path may pass through such a form, and the values still count from the given one.", "the_layer_alone_in_rev-vdW-DF2": {"copies_by_their_bonds": {"Cl to 3 Ru": 4}}, "search": "The learned potential PET-MAD began 18 scans and 40 guesses with the bonds half made, tried tops in 64 further arrangements of the spectators, and refined the lowest. DFT tried 3 of its lowest paths, and a lower one may exist. Moves between sites, of the spectators too, are taken to be faster than the step.", "known_errors": ["Against 15 barriers of small molecules on Ru, Rh, Ir and NiAl, derived from measurements (three are those of functionals that match molecular beams, one of them RPBE), the mean absolute error was 0.41 eV (46% of the mean size) in rev-vdW-DF2, 0.50 (55%) in r²SCAN+rVV10, 0.35 (39%) in optB88-vdW and 0.16 (18%) in RPBE. On average rev-vdW-DF2 put the 7 from the gas 0.56 eV (77%) too low, the 5 splittings on the surface 0.29 eV (31%) too low and the 3 recombinations 0.28 eV (22%) too high. In rev-vdW-DF2, 29 differences between them of over 0.2 eV (0.87 on average) were 58% off, and 86% had the right sign. So rev-vdW-DF2 missed our pass mark (0.2 eV and 25%, with differences under 50% off and 85% right in sign). RPBE met it. Trends between faces are barely tested. No measured case had a halogen, a precursor or a large ligand, or was on Mo or a silicide.", "In all 26 whole reactions that were checked against tabulated enthalpies (of metal halides, carbonyls and RuO₄), all four methods put the way from the gaseous precursor to the film too far uphill, by a mean 1.6 to 1.9 eV a molecule (47% to 57% of the mean size). Their spread doesn't show this error, and how it's shared among the steps is unknown.", "That check is of clean faces. Among spectators only two values were checked, water's binding among O on Ru and CO's barrier to burning among O on Rh (with 0.44 of a layer, against the measured 0.5), and the mean absolute error was 0.18 eV (20% of the mean size) in rev-vdW-DF2, 0.33 (37%) in r²SCAN+rVV10, 0.18 (21%) in optB88-vdW and 0.27 (30%) in RPBE. These are too few for a pass.", "A lower arrangement may exist. A fragment that is no step's reactant has seldom had such a start.", "Of 161 random states and tops on covered faces, a search twice as long from another seed found one lower by over 0.1 eV for 29 (18%), by 1.12 eV at most, and only a higher one for 25. It found one for 1 of the 2 that had none.", "In 14 random cases with no spin in the narrower cells, VASP's r²SCAN+rVV10 gave the saddles' heights over their two ends within 0.008 eV of this program's on average (1.0% of their mean size), and 0.04 eV at worst."], "outcome": "The top is a saddle that was converged on DFT's forces, with a negative curvature along its mode. DFT relaxations from its two sides gave the structures before and after it. Those could stop at 0.05 eV/Å, so either may be a shelf and no true minimum. The Ru–Cl distance is already 2.84 Å in the minimum before this saddle, which is past what counts as a bond. DFT also followed that first stretch, and its top lies 0.02 eV lower in rev-vdW-DF2, though that is no converged saddle.", "top_above_the_reactants_eV": {"covered": {"rev-vdW-DF2": 0.17, "r²SCAN+rVV10": 0.23, "optB88-vdW": 0.19, "RPBE": 0.3, "range": "0.13 eV, 58% of their mean size (0.06 eV without RPBE)"}, "clean": {"rev-vdW-DF2": 0.03, "r²SCAN+rVV10": 0.02, "optB88-vdW": 0.03, "RPBE": 0.01}}, "top_above_the_free_molecule_eV": {"covered": {"rev-vdW-DF2": -3.83, "r²SCAN+rVV10": -4.26, "optB88-vdW": -3.82, "RPBE": -1.33, "range": "2.93 eV, 89% of their mean size (0.44 eV without RPBE)", "signs": "agree"}, "clean": {"rev-vdW-DF2": -4.81, "r²SCAN+rVV10": -5.35, "optB88-vdW": -4.71, "RPBE": -2.68}}, "rise_of_the_top_from_the_clean_face_eV": {"rev-vdW-DF2": 0.97, "r²SCAN+rVV10": 1.09, "optB88-vdW": 0.89, "RPBE": 1.36, "range": "0.47 eV, 44% of their mean size (0.20 eV without RPBE)", "signs": "agree"}, "rates": {"about": "By transition-state theory, at kT/h over the highest in free energy of the top and the two sides, with no tunnelling, diffusion or count of equivalent paths. Where two fragments meet, a constant is per site, and is to be multiplied by both coverages. The adsorbate's atoms vibrate harmonically on a rigid slab, with imaginary modes and those under 50 cm⁻¹ raised to that, which understates the entropy of what is loosely bound. They leave out the layer's own vibrations and the entropy of its arrangements. The products apart have no energy here, so no rise to them is counted.", "°C": [200, 300, 400], "forward": {"rev-vdW-DF2_zero_point_change_to_the_top_eV": -0.02, "rev-vdW-DF2_prefactor_over_the_top_at_300_°C_per_s": "1.1e+12", "log10_rate_constant_per_s": {"rev-vdW-DF2": [10.5, 10.8, 11.0], "r²SCAN+rVV10": [9.9, 10.2, 10.5], "optB88-vdW": [10.3, 10.6, 10.8], "RPBE": [9.1, 9.6, 10.0], "range": [1.4, 1.2, 1.0], "range_without_RPBE": [0.6, 0.6, 0.5]}}, "from_the_gas": {"about": "Of an ideal gas that is trapped at every collision, and then either leaves or takes this step, on 15 sites a nm². It assumes a free way to where the path begins, which may be a ready hole in the layer, so the real chance may be orders of magnitude lower.", "collisions_per_site_and_s_at_10_Pa": [5000.0, 4600.0, 4200.0], "log10_chance_per_collision_if_the_way_in_is_free": {"rev-vdW-DF2": [0.0, 0.0, 0.0], "r²SCAN+rVV10": [0.0, 0.0, 0.0], "optB88-vdW": [0.0, 0.0, 0.0], "RPBE": [0.0, 0.0, 0.0], "range": [0.0, 0.0, 0.0], "range_without_RPBE": [0.0, 0.0, 0.0]}}}, "in_rev-vdW-DF2": {"apart": {"RuCl2(CO)3*": "Ru to 3 Ru; C to 1 Ru; Cl to 1 Ru; Cl to 3 Ru"}, "along_the_path": {"before": {"eV_against_the_top_on_the_structures_mesh": -0.02, "parting_Ru1–Cl9_Å": 2.84, "bonded": "Ru to 3 Ru; C to 1 Ru (×2); Cl to 1 Ru; Cl to 2 Ru"}, "top": {"eV_against_the_top_on_the_structures_mesh": 0.0, "parting_Ru1–Cl9_Å": 3.19, "bonded": "Ru to 3 Ru; C to 1 Ru (×2); Cl to 1 Ru; Cl to 2 Ru"}, "after": {"eV_against_the_top_on_the_structures_mesh": -0.2, "parting_Ru1–Cl9_Å": 3.98, "bonded": "Ru to 3 Ru; C to 1 Ru (×2); Cl to 1 Ru; Cl to 3 Ru"}}, "at_the_top": {"bonds_to_the_slab_Å": {"Ru1–Ru(s)": [2.56, 2.74, 2.77], "C2–Ru(s)": [2.08], "C6–Ru(s)": [2.13], "Cl8–Ru(s)": [2.41], "Cl9–Ru(s)": [2.4, 2.55]}, "own_bonds_Å": {"Ru1–C2": 1.98, "C2–O3": 1.18, "Ru1–C4": 1.96, "C4–O5": 1.15, "Ru1–C6": 2.01, "C6–O7": 1.18, "Ru1–Cl8": 2.5}, "bader_charge_e": -1.02, "bader_charges_e": {"Ru1": 0.6, "C2": 0.76, "O3": -1.08, "C4": 0.97, "O5": -1.07, "C6": 0.76, "O7": -1.08, "Cl8": -0.43, "Cl9": -0.44}, "work_function_eV": {"the_layer_alone": 5.07, "with_it": 5.69}, "wavenumbers_cm-1": "38i 51 72 81 85 91 117 121 128 147 192 210 231 238 250 314 329 352 375 413 416 455 472 506 1768 1806 2018", "to_the_nearest_spectators_Å": ["O3–Cl(l) 2.85", "O3–Cl(l) 3.26", "Cl9–Cl(l) 3.63"], "structure_Å": "Ru1 0.00 0.00 2.18; C2 1.97 -0.16 2.11; O3 2.78 -0.02 2.96; C4 -0.62 0.21 4.02; O5 -0.97 0.38 5.10; C6 0.29 1.99 2.22; O7 0.47 2.88 2.97; Cl8 -0.03 -2.49 2.39; Cl9 -3.15 0.48 2.06; Ru(s) 1.69 -0.51 0.08; Ru(s) 0.27 1.80 0.10; Ru(s) -1.06 -0.55 -0.08; Ru(s) 0.28 -2.87 0.03; Ru(s) -3.74 -0.53 -0.03; Ru(s) -2.43 1.76 -0.02; Cl(l) 4.42 -2.10 1.91; Cl(l) 4.39 2.62 1.93; Cl(l) -2.48 4.05 2.04"}}, "doubts": ["The barrier to getting through the layer from the gas has no estimate here, and may be what limits this step.", "Some of these results are doubtful; see the notes after them."], "notes_on_the_results": {"doubts": ["In rev-vdW-DF2 1 of 5 starts of RuCl2(CO)3* on the clean face didn't stay as they were. The lowest of those became RuCl(CO)3* + Cl*, 0.22 eV below the given state, which may be short-lived.", "On PET-MAD 61 of 112 starts of RuCl2(CO)3* on the clean face broke up, so it may split as it lands. Its state is only the lowest that stayed whole."]}, "run_times": ["a search for a fragment's layers with the learned potential PET-MAD (77 atoms): 969 s on 16 vCPUs (AMD EPYC).", "anneals by molecular dynamics, and relaxations with a learned potential, and not DFT (68 atoms): 129 s on one shared H100.", "relaxations with a learned potential, and not DFT (68 atoms): 1 s on one shared H100.", "rev-vdW-DF2 relaxation of a slab in our DFT code, 4 runs (68 atoms): 34 to 53 s each on 16 vCPUs (AMD EPYC).", "rev-vdW-DF2 single point on a slab in our DFT code, with a search for lower electronic states, 4 runs (68 to 77 atoms): 22 to 449 s each on 16 vCPUs (AMD EPYC, Intel Xeon).", "a search for a fragment's poses with the learned potential PET-MAD (73 atoms): 841 s on 16 vCPUs (AMD EPYC).", "a search for a step's saddles with the learned potential PET-MAD, 2 runs (73 to 77 atoms): 535 to 1,487 s each on 16 vCPUs (AMD EPYC, Intel Xeon).", "a search for a fragment's poses among spectators with the learned potential PET-MAD (77 atoms): 740 s on 16 vCPUs (AMD EPYC).", "rev-vdW-DF2 search for a saddle and its ends in our DFT code, with the learned potential PET-MAD choosing the steps, 2 runs (77 atoms): 486 to 1,812 s each on 16 vCPUs (AMD EPYC).", "r²SCAN+rVV10 single point on a slab in our DFT code, with a search for lower electronic states, 2 runs (68 to 77 atoms): 145 to 283 s each on 16 vCPUs (AMD EPYC, Intel Xeon).", "optB88-vdW single point on a slab in our DFT code, with a search for lower electronic states, 2 runs (68 to 77 atoms): 58 to 64 s each on 16 vCPUs (AMD EPYC, Intel Xeon).", "RPBE single point on a slab in our DFT code, with a search for lower electronic states, 2 runs (68 to 77 atoms): 39 to 50 s each on 16 vCPUs (AMD EPYC).", "rev-vdW-DF2 force constants of an adsorbate by finite differences in our DFT code, 2 runs (77 atoms): 754 to 1,452 s each on 16 vCPUs (Intel Xeon)."]}